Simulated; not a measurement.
{"formula": "Ba2AlRuO6", "space_group": "R-3m", "property": "electric field gradients and quadrupole couplings", "method": {"name": "r²SCAN", "program": "dft", "known_error": "In our tests on 74 crystals, none a known magnet or with a U, 83 quadrupole couplings lay typically 10% from the measured ones, but small ones can be far off, and in four salts with nearly degenerate d orbitals Fe's Mössbauer splittings were mostly 1.6 to 3 times too large."}, "notes": ["The gradients are for atoms at rest. Vzz is the tensor's principal value of largest size. A coupling is the size of eQVzz/h, for the isotope's tabulated quadrupole moment Q (Stone, IAEA, INDC(NDS)-0833, 2021). A site's number counts its element's sites in the structure's order.", "The gradients are those of the magnetic state, whose order, uneven filling of the orbitals or slight distortion can give a site a gradient or an asymmetry that the structure's symmetry forbids. Where it makes a site's atoms differ, the largest is given. An NQR line leaves out the hyperfine field of that order, which would split it.", "The remaining notes are on the crystal's structure and ground state.", "r²SCAN can choose the wrong magnetic order, or give one to a crystal that really has none."], "caution": "The crystal's structure or ground state is in some doubt; see the notes after the results.", "values": {"sites": {"Ba1": {"Vzz_1e21_V_per_m2": 6.47, "asymmetry": 0.0, "isotope": "137Ba", "quadrupole_coupling_size_MHz": 36.9, "highest_NQR_line_MHz": 18.5}, "Ba2": {"Vzz_1e21_V_per_m2": 0.59, "asymmetry": 0.0, "isotope": "137Ba", "quadrupole_coupling_size_MHz": 3.38, "highest_NQR_line_MHz": 1.69}, "Al1": {"Vzz_1e21_V_per_m2": 0.46, "asymmetry": 0.0, "Vzz_axis": "along c", "isotope": "27Al", "quadrupole_coupling_size_MHz": 1.63, "highest_NQR_line_MHz": 0.489}, "Al2": {"Vzz_1e21_V_per_m2": -0.6, "asymmetry": 0.0, "Vzz_axis": "along c", "isotope": "27Al", "quadrupole_coupling_size_MHz": 2.14, "highest_NQR_line_MHz": 0.642}, "Ru": {"Vzz_1e21_V_per_m2": 0.061, "asymmetry": 0.0, "isotope": "101Ru", "quadrupole_coupling_size_MHz": 0.674, "highest_NQR_line_MHz": 0.202}, "O1": {"Vzz_1e21_V_per_m2": 8.13, "asymmetry": 0.39, "isotope": "17O", "quadrupole_coupling_size_MHz": 5.03, "highest_NQR_line_MHz": 1.47}, "O2": {"Vzz_1e21_V_per_m2": 7.18, "asymmetry": 0.03, "isotope": "17O", "quadrupole_coupling_size_MHz": 4.44, "highest_NQR_line_MHz": 1.33}}}, "structure": {"cell": {"a": 5.692, "c": 27.899}, "sites": [["Ba", "6c", 0, 0, 0.1286], ["Ba", "6c", 0, 0, 0.2857], ["Al", "3a", 0, 0, 0], ["Al", "3b", 0, 0, 0.5], ["Ru", "6c", 0, 0, 0.4084], ["O", "18h", 0.1487, 0.8513, 0.4563], ["O", "18h", 0.1635, 0.8365, 0.039]], "relaxed_in": "r²SCAN", "starting_structure": "a calculated one from the Alexandria database"}, "ground_state": {"method": "r²SCAN", "program": "dft", "energy_above_hull_meV_per_atom": 0, "magnetic_order": "antiferromagnetic"}, "notes_on_the_results": {"notes": ["By Löwdin's projections, Al1's p orbital along the axis of Vzz holds 0.44 electrons, and the two across it 0.45 each on average; Al2's p orbital along the axis of Vzz holds 0.48 electrons, and the two across it 0.46 each on average. These counts move charge from anions to cations, so they compare only between sites with like neighbours, and to about 0.03 electron. In our tests an imbalance of under 0.2 electron followed the gradient poorly.", "The remaining notes are on the crystal's structure and ground state.", "Without a U, the gap in r²SCAN of a compound with moments on an open d shell can be several times too narrow.", "The ground state leaves out spin–orbit coupling, which is strong on Ru, and can change or remove the moments, and with them the order and any gap."]}, "run_times": {"this_property": ["r²SCAN single point with electric field gradients (20 atoms, 196 k-points, spin-polarised): 27 s on 16 vCPUs (AMD EPYC).", "r²SCAN single point (20 atoms, 196 k-points, spin-polarised): 30 s on 16 vCPUs (AMD EPYC).", "Together these used 15 vCPU-minutes."]}}